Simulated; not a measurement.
{"formula": "Cs5NbS4F2", "space_group": "Amm2", "property": "effective masses", "method": {"name": "r²SCAN+rVV10 without spin–orbit coupling or phonons, as the bare bands' conductivity masses, averaged over each edge's carriers at 300 K", "program": "The DFT code and BoltzTraP2 26.3.1"}, "notes": ["A carrier's mass is the harmonic mean over directions.", "The distance to the next band is the least at one k-point, among the states within 0.1 eV of the edge.", "A density-of-states mass gives the effective density of states at 300 K, and can lie under the conductivity mass where a band isn't parabolic.", "Values are capped at 50 mₑ. A heavier mass is only rough, and the interpolation's noise can make it far too light.", "Coordinates of k are in the reciprocal axes of the conventional cell.", "The remaining notes are on the crystal's structure and ground state.", "The gap in r²SCAN+rVV10 is typically 20 to 30% too narrow, by our tests."], "caution": "Some of these results are doubtful; see the notes after them.", "values": {"electron_mass_mₑ": 3.4, "electron_masses_by_direction_mₑ": {"along c": 1.8, "along b": 5.2, "along a": 7.9}, "electron_density_of_states_mass_mₑ": 4.0, "effective_density_of_conduction_states_at_300_K_per_cm3": 2e+20, "conduction_bottom_at": "zone-boundary point k = (0.5, 1, 0)", "distance_to_the_next_conduction_band_eV": 0.0, "hole_mass_mₑ": 44, "hole_masses_by_direction_mₑ": {"along b": 33, "along c": 48, "along a": "over 50"}, "hole_density_of_states_mass_mₑ": 22, "effective_density_of_valence_states_at_300_K_per_cm3": 2.6e+21, "valence_top_at": "zone-boundary point k = (0, 1, 0)", "distance_to_the_next_valence_band_eV": 0.0}, "structure": {"cell": {"a": 8.964, "b": 12.345, "c": 7.742}, "sites": [["Cs", "2a", 0, 0, 0], ["Cs", "8f", 0.2286, 0.1982, 0.3983], ["Nb", "2b", 0.5, 0, 0.8957], ["S", "4c", 0.291, 0, 0.726], ["S", "4e", 0.5, 0.1465, 0.0741], ["F", "4d", 0, 0.2121, 0.1341]], "relaxed_in": "r²SCAN+rVV10", "starting_structure": "a calculated one from the Alexandria database"}, "ground_state": {"method": "r²SCAN+rVV10", "program": "dft", "energy_above_hull_meV_per_atom": 72, "magnetic_order": "none"}, "notes_on_the_results": {"notes": ["The valence band comes within 0.02 eV of its top at the zone-boundary point k = (0.5, 1, 0) too.", "Holes, whose edge lies at the zone-boundary point k = (0, 1, 0): 33.1 mₑ along b, 47.7 along c and 57 along a, with a harmonic mean of 43.6. Their band comes within 0.02 eV of that edge at the zone-boundary point k = (0.5, 1, 0), where the gap counts as direct. Their density-of-states mass, with all bands and valleys, is 22.1 mₑ. At the edge's own wavevector, the next band lies 0.09 eV lower. Among the states within 0.1 eV of the edge, that vertical distance falls to zero."], "on_the_method": {"known_error": "We have no test on bands as narrow as its electrons' and holes', whose masses depend strongly on the functional, and whose real carriers often hop as small polarons."}}, "run_times": {"this_property": ["r²SCAN+rVV10 single point with band energies, 5 runs (12 atoms, 36 k-points): from 16 s (bands at 52 k-points) to 56 s (bands at 320 k-points) on 16 vCPUs (Intel Xeon), summing to 2.6 min.", "BoltzTraP2, band interpolation and Boltzmann transport (12 atoms, 6 bands, 206 irreducible k-points): 3 s on 4 vCPUs (AMD EPYC).", "Together these used 42 vCPU-minutes."]}}